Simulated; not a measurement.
{"property": "binding energies and charge levels of a defect pair", "host": "wurtzite ZnO", "formula": "ZnO", "space_group": "P6_3mc", "defect": "Na on a site of Zn next to a vacancy of O", "symbol": "Na_Zn–v_O", "method": "The defects' values and the gaps are calculated by DFT, and not measured. The main ones are the hybrid HSE06's, with PBE0's and r²SCAN's beside them where those were obtained. The program is the DFT code, a plane-wave PAW code, at 420 eV, with one mean-value k-point in each supercell. In every functional the cell is held at r²SCAN's lattice, and the host's sites and the distances between them are r²SCAN's. At each charge r²SCAN relaxed many starts in the small cell (sites, bonds made or broken, spins and random moves), and the best of those in the main cell. HSE06 then relaxed the best few at the charges that might be stable, with further starts where a carrier might settle on one atom. PBE0, whose gap is wider, relaxed HSE06's lowest states again. Charged cells have Kumagai and Oba's correction (Phys. Rev. B 89, 195205), by our own code, with the static permittivity. Band edges are the perfect crystal's in the same functional, a hybrid's from a coarse mesh plus r²SCAN's change to a fine one, and they aren't shifted to the measured gap. As a check of the size, r²SCAN's lowest structures were relaxed again in the large cell. There is no spin–orbit coupling, dispersion term or vibrational energy. Each run's spin is collinear and fixed. Open shells with no net spin were tried only on dangling bonds in a covalent crystal, or where some moments had turned over by themselves. Holes on separate anions were mostly tried only with parallel spins, so their net spin is undecided.", "known_error": "Against 60 measured levels of pairs, most of them in Si and none a deep one in an oxide, this method's HSE06 missed by 0.09 eV on average and by at most 0.42, so close levels or spins may be in the wrong order, and 14 of the 60 came out metastable or at or beyond a band's edge. Against 18 measured binding energies HSE06 missed by 0.21 eV on average and by at most 0.74, nearly always binding too strongly. Other functionals' values weren't checked against measurements. Levels in wide-gap oxides and nitrides are probably less sure, since they move with the share of exact exchange. The large cell moved about 95% of r²SCAN's levels and bindings by 0.09 eV or less, though it tends to move a layered host's further. Searching 61 defects again, with three times the random moves, found a lower state in HSE06 for 5 of them, by 0.2 to 0.5 eV, and at 7 of 183 stable charges.", "definitions": "The two parts are nearest neighbours of their kinds of site, and an interstitial lies beside its partner or on an atom beside it. A binding energy is the separate parts' energy less the pair's, so it's positive where they attract. At a fixed charge the parts share it in the cheapest way that their counted states allow, which may leave a hole (h⁺) or an electron (e⁻) to the crystal. At a given Fermi level each has its own stable charge, and electrons come and go at that level. A neutral defect is the lowest of its neutral state and its charged ones with their carriers given to the crystal, at the band's edge or self-trapped. Each charge has the lowest sites, shape and spin that were found for it, so a level may join states on unlike sites. Levels are thermodynamic. Stable charges, structures and unlabelled values are HSE06's. A level at or just beyond an edge is of a localised state, and may lie inside the real gap, above all where HSE06's is too narrow. Another functional's values are for the same charges, from its own valence band, and may lie outside its own gap. They're left out where no such state was obtained in it, or its lowest isn't counted. A state isn't counted if a carrier has over 30% of its weight spread on the far half of the atoms, so shallow, hydrogen-like levels are missing, and such a donor or acceptor shows as charged across the gap. Nor is one in which the host breaks down at an extreme charge, by joining its anions with more holes than the parts bring or by further atoms leaving their sites, though most that have a milder charge's shape do count, as do most pairs with v_O at +2. Such states weren't searched in full. A state's energy is its cell's less the perfect cell's, with its electrons exchanged at the valence band's top and no reservoir for its atoms. Its nearest atoms are in Å from its middle. An atom's moment is the spin in its share of the cell, which can be a neighbour's dangling bond's. A small v is a vacancy.", "notes_with_values_in_HSE06_unless_they_name_another_method": ["Some of these results are doubtful; see the notes after them."], "band_gap_eV": {"HSE06": 2.53, "PBE0": 3.21, "r2SCAN": 1.24}, "binding_energies": {"at_fixed_charge": [{"reaction": "Na_Zn(-1) + v_O(+2) → Na_Zn–v_O(+1)", "binding_eV": {"HSE06": 1.31, "PBE0": 1.32, "r2SCAN": 1.28, "r2SCAN_in_the_large_cell": 1.27}}, {"reaction": "Na_Zn(-1) + v_O(0) → Na_Zn–v_O(-1)", "binding_eV": {"HSE06": 0.24, "PBE0": 0.24, "r2SCAN": 0.25, "r2SCAN_in_the_large_cell": 0.23}}], "by_fermi_level_in_HSE06": [{"fermi_level": "the valence band's top", "reaction": "Na_Zn(-1) + v_O(+2) → Na_Zn–v_O(+1)", "binding_eV": {"HSE06": 1.31}}, {"fermi_level": "mid-gap", "reaction": "Na_Zn(-1) + v_O(+2) → Na_Zn–v_O(+1)", "binding_eV": {"HSE06": 1.31}}, {"fermi_level": "the conduction band's bottom", "reaction": "Na_Zn(-1) + v_O(0) → Na_Zn–v_O(-1)", "binding_eV": {"HSE06": 0.24}}], "between_neutral_defects_in_HSE06": {"binding_eV": {"HSE06": 2.21}, "with_their_carriers_in_the_crystal": ["Na_Zn(-1)"]}, "further_apart_in_r2SCAN": {"charge": 1, "about": "Some pairings beyond nearest neighbours, on the nearest pair's kinds of site, each relaxed once at its spin, with no search. A negative energy means that it's bound more strongly.", "pairings": [{"sites_apart_Å": 3.23, "energy_above_the_nearest_pair_eV": {"r2SCAN": 0.44}}, {"sites_apart_Å": 3.79, "energy_above_the_nearest_pair_eV": {"r2SCAN": 0.53}}, {"sites_apart_Å": 3.79, "energy_above_the_nearest_pair_eV": {"r2SCAN": 0.58}}, {"sites_apart_Å": 4.57, "energy_above_the_nearest_pair_eV": {"r2SCAN": 0.55}}, {"sites_apart_Å": 4.57, "energy_above_the_nearest_pair_eV": {"r2SCAN": 0.58}}]}}, "stable_charges_in_HSE06": [1, -1], "charge_transition_levels": [{"transition": "(+1/-1)", "above_valence_band_eV": {"HSE06": 2.16, "PBE0": 2.54, "r2SCAN": 1.19, "r2SCAN_in_the_large_cell": 1.18}, "below_conduction_band_in_HSE06_eV": 0.37}], "levels_of_metastable_charges_between": [{"transition": "(+1/0)", "above_valence_band_eV": {"HSE06": 2.36, "r2SCAN": 1.4}, "below_conduction_band_in_HSE06_eV": 0.17}, {"transition": "(0/-1)", "above_valence_band_eV": {"HSE06": 1.97, "r2SCAN": 0.98}, "below_conduction_band_in_HSE06_eV": 0.56}], "parts_alone": {"Na_Zn": {"stable_charges_in_HSE06": [-1], "charge_transition_levels": []}, "v_O": {"stable_charges_in_HSE06": [2, 0], "charge_transition_levels": [{"transition": "(+2/0)", "above_valence_band_eV": {"HSE06": 1.63, "PBE0": 2.0, "r2SCAN": 0.67, "r2SCAN_in_the_large_cell": 0.66}, "below_conduction_band_in_HSE06_eV": 0.9}], "levels_of_metastable_charges_between": [{"transition": "(+2/+1)", "above_valence_band_eV": {"HSE06": 1.9, "PBE0": 2.27, "r2SCAN": 0.96, "r2SCAN_in_the_large_cell": 0.95}, "below_conduction_band_in_HSE06_eV": 0.63}, {"transition": "(+1/0)", "above_valence_band_eV": {"HSE06": 1.36, "PBE0": 1.73, "r2SCAN": 0.39, "r2SCAN_in_the_large_cell": 0.38}, "below_conduction_band_in_HSE06_eV": 1.17}]}}, "states": [{"method": "HSE06", "charge": 1, "stable_for_fermi_levels_eV": [0.0, 2.16], "net_spin_μB": 0, "structure": "One Na lies on a 4-fold site of Zn, with 3 O at 2.14 to 2.17 Å. A 4-fold site of O is empty, 1.89 Å from the Na.", "energy_eV": {"HSE06": 2399.349}, "of_which_Kumagai_Oba_correction_eV": 0.083, "nearest_atoms": ["Na -0.78 0.46 0.29", "O -2.56 -0.56 -0.35", "O -0.81 2.50 -0.35", "O -0.81 0.47 2.46", "Zn 0.77 -2.79 0.49", "Zn 2.79 0.73 0.49", "Zn 0.77 -0.45 -2.85"], "next_state_found": {"method": "HSE06", "higher_by_eV": {"HSE06": 0.11}, "net_spin_μB": 0, "structure": "One Na lies on a 4-fold site of Zn, with 3 O at 2.14 Å. A 4-fold site of O is empty, 1.98 Å from the Na."}}, {"method": "HSE06", "charge": 0, "stable_for_fermi_levels_eV": null, "net_spin_μB": 1, "structure": "One Na lies on a 4-fold site of Zn, with 3 O at 2.16 to 2.18 Å. A 4-fold site of O is empty, 1.90 Å from the Na. Its largest moments, in μB, are 0.19 on Zn, 0.19 on Zn, 0.16 on Zn and 0.10 on Na.", "energy_eV": {"HSE06": 2401.71}, "of_which_Kumagai_Oba_correction_eV": 0}, {"method": "HSE06", "charge": -1, "stable_for_fermi_levels_eV": [2.16, 2.53], "net_spin_μB": 0, "structure": "One Na lies on a 4-fold site of Zn, with 3 O at 2.16 to 2.19 Å. A 4-fold site of O is empty, 1.98 Å from the Na.", "energy_eV": {"HSE06": 2403.677}, "of_which_Kumagai_Oba_correction_eV": 0.248, "nearest_atoms": ["Na -0.81 0.47 0.31", "Zn 2.27 0.29 0.20", "Zn 0.89 -2.11 0.21", "Zn 0.88 -0.51 -2.05", "O -0.81 2.52 -0.36", "O -2.59 -0.56 -0.37", "O -0.81 0.47 2.50"]}], "search": {"charges_tried": [-3, -2, -1, 0, 1, 2], "r2SCAN_relaxations_in_the_small_cell": 187, "r2SCAN_relaxations_in_the_main_cell": 15, "HSE06_relaxations": 10}, "host_crystal": {"lattice": "relaxed in r²SCAN", "primitive_cell_Å": ["3.2351 0.0000 0.0000", "-1.6176 2.8017 0.0000", "0.0000 0.0000 5.2112"], "atoms_Å": ["Zn 0.0000 1.8678 5.2096", "Zn 1.6176 0.9339 2.6040", "O 0.0000 1.8678 1.9767", "O 1.6176 0.9339 4.5823"], "static_permittivity_in_r2SCAN_xx_yy_zz": [8.8, 8.8, 9.7], "supercells": {"small": {"atoms": 72, "nearest_image_Å": 10}, "main": {"atoms": 140, "nearest_image_Å": 12.4, "matrix": [[2, 4, -1], [1, -3, -1], [-4, -3, -1]], "k_point": [0.23, -0.23, 0.25]}, "large": {"atoms": 280, "nearest_image_Å": 16}}}, "notes_on_the_results": {"notes_with_values_in_HSE06_unless_they_name_another_method": ["Na_Zn(+1) has a state whose carrier is too diffuse for this cell (37% of it is on the far half of the atoms), which isn't counted. As the cell gives it, it would be stable by up to 0.08 eV, so a level near that band may be missing.", "Na_Zn(0) has a state whose carrier is too diffuse for this cell (36% of it is on the far half of the atoms), which isn't counted. As the cell gives it, it would be stable by up to 0.20 eV, so a level near that band may be missing.", "HSE06 localised no hole on Na_Zn, so a deep level is probably missing. Published DFT with a correction for holes (Lany and Zunger, 2009, arXiv:0905.0018) puts the hole on one O, and (0/-1) at 0.79 eV above the valence band. If so, bindings between neutral defects or at a Fermi level under that one may be off by up to that much."]}, "run_times": ["search of many r²SCAN relaxations, four at a time, in the small cell, 10 runs (71 to 72 atoms): 297 to 1,064 s each on 16 vCPUs (AMD EPYC).", "r²SCAN relaxation, in the main cell, 21 runs: 40 to 171 s each on 8 vCPUs (AMD EPYC).", "HSE06 band edges, in the primitive cell (4 atoms): 8 s on 32 vCPUs (AMD EPYC).", "r²SCAN band edges, in the primitive cell, 2 runs (4 atoms): 5 to 10 s each on 32 vCPUs (AMD EPYC).", "HSE06 relaxation, in the main cell, 11 runs: 5 to 25 s each on one H100.", "r²SCAN relaxation, in the large cell: 57 s on 32 vCPUs (AMD EPYC).", "r²SCAN relaxation, in the large cell, 2 runs: 6 s each on one H100.", "PBE0 relaxation, in the main cell, 3 runs: 5 to 6 s each on one H100.", "PBE0 band edges, in the primitive cell (4 atoms): 7 s on 32 vCPUs (AMD EPYC)."]}